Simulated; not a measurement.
{"material": "amorphous SiO₂/largely crystalline HfO₂ with an oxide layer of 75% Sn and 25% La", "family": "dipole layers between amorphous silica and largely crystalline hafnia", "design": {"dopant": "Sn", "codopant": "La", "share": 25}, "added_cations_1e14_per_cm2": {"La": 1.81, "Sn": 5.44}, "method": "Learned potentials made this structure. NEP89 quenched the two films, and PET-MAD relaxed them, and then, with every mass set to 25 u, melted the middle of the stack at 5000 K, held it at 3200 K for 4.5 ps, cooled it to 1400 K in 9 ps and then to 100 K, and relaxed it. r²SCAN at 500 eV (PAW, Γ point, dipole correction) then relaxed it for up to 12 steps, towards 0.12 eV/Å. Atoms tagged 0 stayed where the potentials put them, and those tagged 2 moved as one body. The undoped stacks' and crystalline oxides' values were calculated beforehand in the DFT code, with the same PAW files. A threshold shift is the vacuum step of a blank, which is the same stack with a layer of HfO₂, less this stack's.", "check_against_measurements": "This method missed its check: for six elements, differences between mean shifts were 0.32 V off, where 0.25 was allowed and predicting no change gives 0.44. That supports a large change's direction, and not its size. The other quantities are unchecked. No measured shift was compared for Sn.", "limits": "There is no silicon channel, gate metal or fixed charge, and the layer was put at the interface by hand. The potentials have no explicit long-range electrostatics. PET-MAD's energies favour large dipoles more than r²SCAN's do, so it probably exaggerates differences between layers. The slab's free faces can set its gap. The melt's height is fixed by an assumed volume for each oxide, which the added thickness mostly repeats.", "note": "This is one small glass. Its step scatters from glass to glass by 0.6 to 1.2 V, depending on the layer, so only the mean of many is a prediction. A state's shares are as the DFT code divides it among the atoms, and another division would give other shares.", "zero_of_the_shifts": "The blank only adds HfO₂ to HfO₂, which should shift nothing, yet its vacuum step lies 0.26 ± 0.05 V from that of the stack with no layer, for an unknown cause. So the zero of these shifts is unsure by about that much, and those from the blank were mostly more negative than the measured ones. This layer's mean shift is negative from the blank and positive from the stack with no layer, so the calculation doesn't show which way it moves a threshold.", "threshold_shift_of_all_cells_V": {"mean": -0.218, "standard_error": 0.074, "cells": 124, "mean_from_the_stack_with_no_layer": 0.048}, "r2SCAN": {"vacuum_step_hafnia_less_silica_eV": 0.295, "slab_gap_eV": 3.008, "highest_filled_state_shares": {"Si": 0.0, "O": 0.94, "Hf": 0.04, "Sn": 0.01, "La": 0.0}, "lowest_empty_state_shares": {"Si": 0.07, "O": 0.62, "Hf": 0.01, "Sn": 0.28, "La": 0.02}, "threshold_shift_V": -1.562, "largest_force_left_eV_per_angstrom": 0.033, "dopants": {"La": {"effective_coordination_number": 5.97, "oxygen_bond_angstrom": 2.453, "share_of_its_oxygens_on_Si": 0.54, "share_of_its_oxygens_on_Hf": 0.31}, "Sn": {"effective_coordination_number": 4.89, "oxygen_bond_angstrom": 2.008, "share_of_its_oxygens_on_Si": 0.62, "share_of_its_oxygens_on_Hf": 0.31}}, "Si_O_Si_bridges": 39, "oxygens_on_one_Si": 17, "O_O_bonds": 0}, "structure_from_the_learned_potentials": {"cell_angstrom": [10.5, 10.5, 29.0], "elements": "Si O Si O O O O O O Si O O Si O O O Si O O O Si O O O Si O O O O O Si O Si Si Si Si Si Si O O O O O Si Si O O O Si O O Si O Si Si O O Si O Si O O O O Si O O O O O Si O O O O Hf O O O O Hf O O Hf O Hf Hf O O O O O Hf O Hf O Hf O Hf Hf Hf O Hf O Hf O Hf O Hf O O Hf O O Hf O Hf O O O O O O Hf Hf Hf Hf O O O O Hf O O O O O O O O O Hf O O Sn O O O Sn Sn Sn La O O O O Sn O La O O O O O O Sn O", "tags": "11010110011110111000000011111010111100011100100100101001100110111001000112222112122212121111211211121212221122211211221112111221122222221111221211111111111111111111111", "positions_angstrom": [[8.768, 1.308, 11.202], [1.066, 3.761, 12.128], [9.562, 9.841, 6.301], [9.881, 6.406, 12.111], [8.583, 8.67, 5.693], [9.653, 3.763, 10.33], [4.638, 10.225, 12.101], [3.155, 3.699, 7.856], [9.185, 4.072, 5.596], [4.504, 6.832, 10.56], [1.646, 9.52, 10.166], [2.071, 2.66, 14.197], [7.441, 7.184, 9.298], [2.905, 9.26, 7.589], [4.007, 0.213, 9.53], [6.268, 3.041, 10.172], [2.877, 9.542, 9.193], [1.441, 1.63, 7.292], [7.373, 2.01, 5.776], [2.531, 6.176, 7.306], [7.741, 3.559, 6.227], [5.068, 5.57, 7.586], [2.299, 7.861, 5.366], [6.284, 1.317, 8.047], [4.309, 6.247, 13.758], [1.485, 2.86, 9.618], [10.401, 1.539, 11.33], [7.192, 4.684, 12.028], [6.497, 9.781, 10.422], [8.574, 0.166, 7.318], [7.689, 9.095, 11.336], [7.752, 3.458, 7.883], [4.914, 9.89, 10.587], [7.133, 2.387, 8.964], [6.531, 3.202, 11.823], [4.466, 10.117, 13.714], [7.122, 0.737, 6.791], [2.515, 6.272, 5.688], [0.587, 4.054, 7.312], [2.909, 9.694, 13.805], [5.258, 2.972, 12.721], [3.614, 5.788, 9.693], [2.121, 0.061, 5.388], [1.067, 1.28, 5.723], [10.396, 6.55, 13.654], [4.037, 5.784, 5.212], [10.129, 0.573, 5.388], [5.884, 6.171, 14.216], [3.575, 5.255, 8.14], [0.416, 9.106, 6.813], [9.136, 7.323, 14.465], [7.108, 8.424, 6.392], [8.806, 10.23, 11.693], [5.492, 5.781, 6.026], [1.964, 9.177, 6.263], [8.374, 8.06, 10.313], [7.18, 8.336, 12.607], [1.657, 3.068, 8.028], [7.347, 8.009, 7.952], [0.47, 3.026, 10.853], [4.083, 8.438, 10.08], [6.373, 9.893, 6.233], [6.039, 6.866, 10.07], [3.618, 4.826, 13.843], [0.796, 3.558, 13.761], [0.985, 2.749, 5.014], [1.237, 5.369, 5.14], [8.311, 1.498, 9.674], [6.233, 7.219, 5.76], [6.572, 4.59, 5.699], [0.334, 4.105, 5.711], [1.069, 7.668, 13.571], [0.61, 7.828, 16.504], [2.372, 8.221, 22.166], [0.609, 3.288, 23.981], [4.121, 7.108, 22.452], [5.867, 5.701, 21.967], [0.599, 1.589, 20.282], [3.976, 9.583, 19.792], [7.625, 0.481, 23.918], [5.862, 0.21, 19.849], [4.117, 3.292, 23.979], [0.616, 0.479, 23.924], [4.115, 1.857, 22.454], [8.521, 0.232, 15.444], [0.621, 7.105, 22.459], [9.352, 5.374, 19.884], [7.613, 3.29, 23.977], [7.624, 1.578, 20.264], [9.281, 6.78, 18.406], [0.804, 9.606, 19.612], [4.161, 1.597, 20.318], [9.364, 4.44, 23.554], [0.667, 4.366, 20.054], [5.849, 5.462, 19.832], [2.36, 0.444, 21.969], [9.414, 0.212, 19.739], [4.291, 6.753, 12.135], [7.614, 2.926, 18.61], [2.363, 4.44, 23.554], [2.413, 0.411, 19.889], [5.865, 2.972, 22.159], [0.504, 7.887, 18.584], [4.114, 5.731, 23.92], [0.611, 1.854, 22.452], [4.127, 8.54, 23.981], [7.565, 8.059, 18.568], [0.567, 6.853, 20.336], [5.866, 4.441, 23.548], [7.621, 8.54, 23.979], [5.872, 8.224, 22.157], [4.182, 8.101, 18.442], [2.442, 1.596, 18.334], [9.364, 5.7, 21.973], [2.415, 5.468, 19.833], [4.442, 2.806, 16.326], [9.374, 9.693, 23.55], [9.375, 8.222, 22.165], [4.113, 4.335, 20.009], [5.928, 9.412, 18.17], [7.607, 8.302, 16.275], [0.626, 8.537, 23.986], [7.594, 4.34, 20.168], [4.112, 2.987, 18.342], [0.693, 2.922, 18.501], [7.616, 1.856, 22.448], [5.874, 9.69, 23.549], [7.551, 6.884, 20.29], [4.157, 6.87, 20.292], [5.868, 0.448, 21.967], [7.612, 5.733, 23.926], [7.621, 7.107, 22.453], [4.118, 0.481, 23.922], [2.362, 2.968, 22.169], [9.37, 0.447, 21.962], [2.357, 5.696, 21.971], [9.343, 9.267, 18.013], [5.841, 1.534, 18.356], [2.385, 4.144, 18.21], [5.927, 4.075, 18.31], [0.615, 5.729, 23.931], [2.372, 9.69, 23.554], [3.283, 9.029, 16.9], [9.363, 2.975, 22.16], [8.736, 5.307, 11.033], [7.683, 9.559, 19.967], [7.605, 2.553, 16.492], [4.668, 1.047, 14.414], [9.38, 2.026, 15.794], [9.53, 9.023, 15.911], [6.988, 7.727, 14.471], [6.166, 0.588, 16.262], [0.42, 5.116, 14.233], [8.253, 5.815, 9.204], [0.49, 2.758, 16.536], [2.368, 7.01, 18.447], [4.019, 2.991, 14.392], [5.573, 9.252, 14.52], [0.92, 9.85, 12.504], [3.568, 7.234, 14.759], [9.342, 3.994, 18.377], [5.846, 6.865, 18.282], [9.354, 1.473, 18.259], [9.949, 2.654, 13.967], [7.729, 2.095, 12.14], [2.16, 8.488, 15.331], [0.553, 9.877, 14.879]]}, "structure_after_r2SCAN": {"cell_angstrom": [10.5, 10.5, 29.0], "elements": "Si O Si O O O O O O Si O O Si O O O Si O O O Si O O O Si O O O O O Si O Si Si Si Si Si Si O O O O O Si Si O O O Si O O Si O Si Si O O Si O Si O O O O Si O O O O O Si O O O O Hf O O O O Hf O O Hf O Hf Hf O O O O O Hf O Hf O Hf O Hf Hf Hf O Hf O Hf O Hf O Hf O O Hf O O Hf O Hf O O O O O O Hf Hf Hf Hf O O O O Hf O O O O O O O O O Hf O O Sn O O O Sn Sn Sn La O O O O Sn O La O O O O O O Sn O", "tags": "11010110011110111000000011111010111100011100100100101001100110111001000112222112122212121111211211121212221122211211221112111221122222221111221211111111111111111111111", "positions_angstrom": [[8.752, 1.364, 11.196], [1.01, 3.931, 12.054], [9.562, 9.841, 6.301], [9.894, 6.496, 11.991], [8.583, 8.67, 5.693], [9.637, 3.785, 10.233], [4.786, 10.442, 11.974], [3.155, 3.699, 7.856], [9.185, 4.072, 5.596], [4.482, 6.916, 10.534], [1.617, 9.613, 10.062], [2.016, 2.798, 14.058], [7.433, 7.192, 9.298], [2.905, 9.26, 7.589], [4.003, 0.293, 9.448], [6.247, 3.064, 10.136], [2.895, 9.598, 9.167], [1.441, 1.63, 7.292], [7.373, 2.01, 5.776], [2.531, 6.176, 7.306], [7.741, 3.559, 6.227], [5.068, 5.57, 7.586], [2.299, 7.861, 5.366], [6.284, 1.317, 8.047], [4.29, 6.388, 13.714], [1.481, 2.872, 9.614], [10.377, 1.617, 11.332], [7.199, 4.717, 11.98], [6.527, 9.824, 10.242], [8.574, 0.166, 7.318], [7.677, 9.151, 11.224], [7.752, 3.458, 7.883], [4.961, 9.998, 10.481], [7.128, 2.398, 8.959], [6.509, 3.254, 11.781], [4.464, 10.25, 13.56], [7.122, 0.737, 6.791], [2.515, 6.272, 5.688], [0.587, 4.054, 7.312], [2.953, 9.698, 13.508], [5.216, 3.071, 12.647], [3.603, 5.845, 9.673], [2.121, 0.061, 5.388], [1.067, 1.28, 5.723], [10.378, 6.7, 13.542], [4.037, 5.784, 5.212], [10.129, 0.573, 5.388], [5.873, 6.32, 14.14], [3.575, 5.255, 8.14], [0.416, 9.106, 6.813], [9.116, 7.535, 14.269], [7.108, 8.424, 6.392], [8.784, 10.276, 11.632], [5.492, 5.781, 6.026], [1.964, 9.177, 6.263], [8.398, 8.098, 10.253], [7.081, 8.404, 12.46], [1.657, 3.068, 8.028], [7.347, 8.009, 7.952], [0.451, 3.096, 10.833], [4.076, 8.53, 10.039], [6.373, 9.893, 6.233], [6.012, 6.928, 10.044], [3.594, 4.97, 13.723], [0.739, 3.732, 13.712], [0.985, 2.749, 5.014], [1.237, 5.369, 5.14], [8.315, 1.528, 9.659], [6.233, 7.219, 5.76], [6.572, 4.59, 5.699], [0.334, 4.105, 5.711], [1.074, 7.784, 13.431], [0.593, 8.066, 16.285], [2.394, 8.599, 21.895], [0.631, 3.665, 23.71], [4.143, 7.485, 22.182], [5.889, 6.079, 21.696], [0.596, 1.967, 19.994], [3.99, 9.963, 19.511], [7.647, 0.858, 23.647], [5.89, 0.548, 19.601], [4.139, 3.669, 23.709], [0.638, 0.856, 23.653], [4.137, 2.234, 22.184], [8.541, 0.486, 15.246], [0.643, 7.482, 22.189], [9.366, 5.718, 19.629], [7.635, 3.668, 23.706], [7.692, 1.943, 19.98], [9.301, 7.127, 18.169], [0.826, 9.972, 19.357], [4.168, 1.979, 20.031], [9.386, 4.818, 23.283], [0.699, 4.73, 19.772], [5.864, 5.83, 19.574], [2.382, 0.822, 21.698], [9.436, 0.591, 19.471], [4.248, 6.913, 12.099], [7.603, 3.296, 18.352], [2.385, 4.817, 23.284], [2.415, 0.767, 19.63], [5.887, 3.35, 21.888], [0.524, 8.239, 18.359], [4.136, 6.109, 23.65], [0.633, 2.232, 22.181], [4.15, 8.917, 23.71], [7.587, 8.404, 18.329], [0.592, 7.207, 20.076], [5.888, 4.819, 23.278], [7.643, 8.918, 23.708], [5.894, 8.602, 21.887], [4.208, 8.454, 18.191], [2.43, 1.949, 18.072], [9.386, 6.078, 21.703], [2.439, 5.835, 19.572], [4.486, 2.986, 16.148], [9.396, 10.07, 23.279], [9.397, 8.6, 21.895], [4.131, 4.699, 19.79], [5.95, 9.761, 17.918], [7.646, 8.541, 16.093], [0.648, 8.915, 23.716], [7.596, 4.704, 19.902], [4.136, 3.312, 18.179], [0.743, 3.305, 18.224], [7.638, 2.234, 22.177], [5.896, 10.067, 23.279], [7.558, 7.243, 20.029], [4.181, 7.245, 20.014], [5.891, 0.825, 21.696], [7.634, 6.11, 23.656], [7.643, 7.485, 22.183], [4.14, 0.858, 23.652], [2.384, 3.346, 21.898], [9.392, 0.825, 21.692], [2.38, 6.074, 21.7], [9.381, 9.608, 17.764], [5.881, 1.881, 18.138], [2.441, 4.504, 17.948], [5.918, 4.431, 18.056], [0.637, 6.107, 23.66], [2.395, 10.068, 23.284], [3.29, 9.387, 16.647], [9.385, 3.352, 21.89], [8.761, 5.313, 11.01], [7.714, 9.929, 19.704], [7.58, 2.869, 16.253], [4.499, 1.167, 14.292], [9.372, 2.277, 15.689], [9.543, 9.289, 15.697], [6.966, 7.89, 14.359], [6.135, 0.919, 16.043], [0.394, 5.295, 14.166], [8.211, 5.812, 9.198], [0.487, 3.187, 16.244], [2.388, 7.378, 18.19], [3.942, 3.134, 14.268], [5.59, 9.432, 14.386], [0.884, 9.89, 12.332], [3.554, 7.346, 14.748], [9.352, 4.325, 18.137], [5.866, 7.22, 18.012], [9.403, 1.793, 17.911], [9.854, 2.884, 13.824], [7.673, 2.116, 12.112], [2.169, 8.684, 15.159], [0.597, 10.092, 14.666]]}, "run_times": ["melt and quench of 2 cells with the learned potential PET-MAD, 64 runs (167 atoms): 2,199 to 6,487 s each on 4 vCPUs (AMD EPYC, Intel Xeon).", "r²SCAN relaxation, 127 runs (167 atoms): 126 to 1,233 s each on 16 vCPUs (AMD EPYC, Intel Xeon).", "HSE06 single point, 4 runs (167 atoms): 661 to 1,401 s each on 16 vCPUs (AMD EPYC, Intel Xeon)."]}